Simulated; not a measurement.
{"formula": "CH3CeO7S", "space_group": "P4_3", "property": "relaxed structure and formation energy", "method": {"name": "r²SCAN+U (U = 1 eV on Ce)", "program": "dft", "known_error": "On oxides and halides of Ce and uranium in our tests, it missed measured formation enthalpies by 0.04 eV per atom on average."}, "notes": ["The hull is built from a list of measured and predicted phases of these elements, in the same method. Most of those were relaxed by a learned potential and then loosely by DFT, which in a few left the potential's cell as it was.", "The energies of the metals with a U, and of O₂, F₂ and Cl₂, each have a shift that is fitted to measured formation enthalpies.", "The formation energy leaves out zero-point energy, which matters with so much hydrogen.", "An organic compound can lie far above the hull and still keep, since its bonds change only over high barriers.", "The groups are judged by their atoms' distances, and leave out bonds to metals.", "A label such as H1 counts that element's sites, in the structure's order.", "Our list of phases has no other structure of this formula, so none was compared.", "The electrons with a U may settle in several states, and this is the lowest that a search found in this cell. The moment on Ce is the spin alone, without the orbital moment, which opposes the spin and is usually larger.", "In our tests on UO₂, CeO₂ and CeF₃, the gap in r²SCAN+U was about 1 to 3 eV too narrow (against the measured gaps in Chen and Kaltsoyannis, J. Phys. Chem. C 126, 11426, 2022; Lukens et al., Chemical Science, 2023; and Itoh et al., Journal of Luminescence, 2009).", "r²SCAN+U can choose the wrong magnetic order, or give one to a crystal that really has none."], "caution": "Some of these results are doubtful; see the notes after them.", "structure": {"cell": {"a": 6.983, "c": 11.774}, "sites": [["Ce", "4a", 0.11, 0.3594, 0], ["H", "4a", 0.0098, 0.8434, 0.9582], ["H", "4a", 0.1743, 0.5952, 0.7734], ["H", "4a", 0.3745, 0.5373, 0.8188], ["C", "4a", 0.0961, 0.8496, 0.0359], ["S", "4a", 0.2502, 0.3865, 0.3087], ["O", "4a", 0.0117, 0.8538, 0.3239], ["O", "4a", 0.1298, 0.3396, 0.2096], ["O", "4a", 0.1309, 0.4626, 0.4009], ["O", "4a", 0.1403, 0.6968, 0.0856], ["O", "4a", 0.2113, 0.6541, 0.5993], ["O", "4a", 0.2426, 0.5621, 0.8424], ["O", "4a", 0.3943, 0.5345, 0.2767]], "relaxed_in": "r²SCAN+U (U = 1 eV on Ce)", "before_relaxation": {"source": "a measured one from the Crystallography Open Database", "space_group": "P4_3", "cell": {"a": 6.997, "c": 11.778}, "sites": [["Ce", "4a", 0.1112, 0.3622, 0], ["H", "4a", 0.026, 0.85, 0.9727], ["H", "4a", 0.194, 0.615, 0.7877], ["H", "4a", 0.363, 0.54, 0.8287], ["C", "4a", 0.1013, 0.8553, 0.0368], ["S", "4a", 0.2434, 0.3864, 0.3082], ["O", "4a", 0.0179, 0.8486, 0.3247], ["O", "4a", 0.1236, 0.3449, 0.2089], ["O", "4a", 0.1237, 0.4517, 0.402], ["O", "4a", 0.1447, 0.7033, 0.0849], ["O", "4a", 0.2119, 0.6587, 0.5937], ["O", "4a", 0.2486, 0.5656, 0.8432], ["O", "4a", 0.3837, 0.537, 0.2797]]}}, "values": {"formation_energy_eV_per_atom": -1.861, "energy_above_hull_meV_per_atom": 42, "band_gap_eV": 2.03, "gap_is_direct": true, "least_direct_gap_eV": 2.03, "density_g_per_cm3": 3.46, "volume_Å3_per_atom": 11.04, "magnetic_order": "ferromagnetic", "kind_of_order_is_decided_in_this_method": false, "net_moment_μB_per_formula_unit": 1.0, "covalent_groups_of_non_metals_per_formula_unit": {"CHO2": 1, "H2O": 1, "SO4": 1}, "dimensions_of_bonding": 3, "is_polar": true, "nearest_neighbours_Å": {"H–O": 0.97, "H–C": 1.1, "C–O": 1.26, "S–O": 1.47, "Ce–O": 2.39}, "neighbours": {"Ce": "9 O at 2.39 to 2.81 Å [1 more O at 3.56 Å]", "H1": "1 C at 1.10 Å", "H2": "1 O at 0.97 Å, facing 1 O at 2.11 Å (O–H···O 143°)", "H3": "1 O at 0.98 Å, facing 1 O at 1.76 Å (O–H···O 174°)", "C": "1 H at 1.10 Å and 2 O at 1.26 and 1.27 Å (O–C–O 122°)", "S": "4 O (3 at 1.47 and 1 at 1.49 Å)", "O1 and O4": "1 C at 1.26 to 1.27 Å and 2 Ce at 2.57 to 2.81 Å", "O2, O3, O5 and O7": "1 S at 1.47 to 1.49 Å and 1 Ce at 2.39 to 2.53 Å", "O6": "2 H at 0.97 and 0.98 Å (106° apart) and 1 Ce at 2.51 Å"}, "shortest_distances_of_other_pairs_Å": {"Ce–C": 3.13}, "lowest_mixture_of_other_formulas": [{"formula": "Ce2(SO4)3·4H2O", "space_group": "P2_1/c", "share_of_atoms": 0.496, "formation_energy_eV_per_atom": -1.889}, {"formula": "Ce2(CO3)3", "space_group": "I2_13", "share_of_atoms": 0.299, "formation_energy_eV_per_atom": -2.525, "structure_is_by_analogy": true}, {"formula": "H2O", "space_group": "Cmc2_1", "share_of_atoms": 0.141, "formation_energy_eV_per_atom": -1.094, "structure_is_from": "the Materials Project"}, {"formula": "CO2", "space_group": "Pa-3", "share_of_atoms": 0.038, "formation_energy_eV_per_atom": -1.463, "structure_is_from": "the Materials Project"}, {"formula": "S", "share_of_atoms": 0.026}], "energy_above_that_mixture_meV_per_atom": 42}, "measured": ["Measured at an unlisted temperature: a = 6.997 Å and c = 11.778 Å (Ju et al., Inorganic Chemistry, 2012; COD 4331351). The relaxed volume is 0.4% smaller. In the measured cell, the relaxed fractional coordinates put every atom but H within 0.10 Å of its measured place, and every H within 0.26 Å. A measured place of H is often rough, above all where it was found with X-rays, which hardly see H and put it too near the atom that it is bonded to.", "Measured: volume 11.09 Å³/atom (296 K, diffraction).", "Measured: volume 11.08 Å³/atom (293 K, diffraction)."], "notes_on_the_results": {"notes": ["DFT reaches this structure both by itself and after a learned potential has taken the relaxation's first steps. No distortion of lower symmetry was looked for, except any that an order of spins or orbitals brings, so the crystal may be unstable against one.", "The lowest orders that were compared lie within 1 meV per magnetic atom of each other, so in this method the crystal would order only below about 10 K, if at all, unless other pairs of spins couple more strongly.", "Through its 9 O, Ce shares corners with 4 Ce and 4 S. Through its 4 O, S shares corners with 4 Ce. That count leaves out C.", "The formation energy is relative to Ce's fitted energy, H₂ molecules, graphite, orthorhombic S₈ and O₂'s fitted energy.", "The relaxed crystal is itself among the listed phases, one from the Materials Project, and the Materials Project or the COD lists a sample in its space group.", "The magnetic order is undecided, since the lowest states are too close to rank with confidence.", "Occupations of the f shells' natural orbitals, out of 1 for each spin, with U = 1 eV on Ce: Ce, majority 1.00, 0.02 × 2, 0.01 × 4 and minority 0.02, 0.01 × 6.", "The band gap is direct, at M. Both edges of the gap belong to the majority spin. The conduction bands are as low at X, to within 0.01 eV."]}, "run_times": {"relaxation_and_ground_state": ["The learned potential PET-MAD, first guess at the structure, which DFT may not use (52 atoms): 17 s on 4 vCPUs (Intel Xeon).", "r²SCAN+U single point, 17 runs (spin-polarised): from 24 s (52 atoms, 16 k-points, light settings) to 8.9 min (52 atoms, 64 k-points) on 16 vCPUs, summing to 35 min.", "r²SCAN+U single point, 3 runs (52 atoms, light settings): from 48 s (8 k-points, spin-polarised) to 2.3 min (16 k-points) on 4 vCPUs (AMD EPYC), summing to 4.0 min.", "r²SCAN+U search for the lowest filling of the orbitals, 3 runs (52 atoms, 8 k-points, spin-polarised, light settings): 1.8 to 5.6 min each on 4 vCPUs (AMD EPYC), summing to 12 min.", "r²SCAN+U relaxation, 2 runs (52 atoms, spin-polarised): 9.9 min (18 k-points, 13 steps) and 11 min (16 k-points, 17 steps) on 16 vCPUs (AMD EPYC).", "r²SCAN+U single point with band energies, 2 runs (52 atoms, 64 k-points, spin-polarised): 3.3 min (bands at 41 k-points) and 3.4 min (bands at 33 k-points) on 16 vCPUs (AMD EPYC).", "Together these used 18 vCPU-hours."]}}